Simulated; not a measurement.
{"formula": "MnS", "space_group": "F-43m", "property": "the electronic and static permittivities, Born charges and optical vibrations at Γ", "method": {"name": "the dielectric response, starting from the crystal as relaxed in r²SCAN", "program": "our DFT code", "run_in": "r²SCAN, with HSE06's ε∞", "by_quantity": ["birefringence: HSE06, on the structure from r²SCAN, of the electrons alone, at long wavelengths; in size", "electronic permittivity: HSE06, on the structure from r²SCAN", "refractive index: HSE06, on the structure from r²SCAN, of the electrons alone, at long wavelengths"], "in_general": "Perturbation theory gives the electronic permittivity and, except in most magnets, the Born charges. Where it can't take the ground state's functional, another stands in. Harmonic vibrations give the ions' part. Against measurements, r²SCAN's electronic permittivity was typically 5% off (HSE06's 2%), at worst 31% high or 66% low, and the top frequency 3%. Across 120 crystals, r²SCAN's static permittivity was typically 4% off below 20, and 21% above. Our DFT code gives the electrons' response and force constants. A repeat uses VASP. Our own scripts take slopes where runs give only forces or Berry phases, impose symmetry and sum rules, find the modes, and apply Gonze and Lee's formulas."}, "caution": "Some of these results are doubtful; see the notes after them.", "values": {"electronic_permittivity": "5.07 (in HSE06, on the structure from r²SCAN)", "static_permittivity": 7.6, "refractive_index": "2.251 (in HSE06, on the structure from r²SCAN)", "birefringence": "0 (in HSE06, on the structure from r²SCAN)", "lowest_optical_vibration_at_Γ_in_cm⁻¹": "286 (in r²SCAN)", "highest_vibration_at_Γ_without_the_longitudinal_shift_in_cm⁻¹": "286 (in r²SCAN)", "highest_vibration_at_Γ_with_the_longitudinal_shift_in_cm⁻¹": 349}, "structure": {"cell": {"a": 5.541}, "sites": [["Mn", "4a", 0, 0, 0], ["S", "4c", 0.25, 0.25, 0.25]], "relaxed_in": "r²SCAN", "starting_structure": "a measured one from the Crystallography Open Database"}, "notes_on_the_results": {"notes": ["Our DFT code calculated the vibrations at Γ and the Born charges in r²SCAN, from the forces and the Berry phases with atoms moved, for the relaxed crystal, in its magnetic order and averaged over that order's domains. Perturbation theory here doesn't take that functional with spin, so the electronic permittivity is HSE06's, on the same structure. The field's k-mesh was a little too coarse. So the response is corrected by half of the change that PBEsol+U shows from that mesh to a converged one, since HSE06's electronic permittivity changed by about that share in our tests. Uncorrected, its mean is 5.01. In our tests HSE06's electronic permittivity was 5% below the measured one in MnO, and 7 to 25% below PBEsol+U's in four oxides.", "Electronic permittivity ε∞, with the ions held: 5.07. Well below the gap and above the vibrations, the mean gives a refractive index of 2.251.", "Born charges in e, as means over directions: Mn +1.90, S −1.90.", "Static permittivity, with the ions free and the cell held: 7.59. The ions' part comes from the vibration at 286 cm⁻¹, whose kinetic energy is 63% S and 37% Mn.", "Optical vibrations at Γ, without the longitudinal shift, in cm⁻¹: 286* (×3). Those marked * are infrared-active. With the field that a long polar wave brings, the highest frequency in any direction is 349 cm⁻¹.", "For comparison, the crystal was relaxed again and calculated wholly in PBEsol, with a U of 3.9 eV on Mn. Its volume there is 3.5% larger. That gives a mean electronic permittivity of 5.39 and a static one of 7.85, with the lowest vibration at 284 cm⁻¹."], "on_the_method": {"caveats": ["Our DFT code calculated the vibrations at Γ and the Born charges in r²SCAN, from the forces and the Berry phases with atoms moved, for the relaxed crystal, in its magnetic order and averaged over that order's domains. Perturbation theory here doesn't take that functional with spin, so the electronic permittivity is HSE06's, on the same structure. The field's k-mesh was a little too coarse. So the response is corrected by half of the change that PBEsol+U shows from that mesh to a converged one, since HSE06's electronic permittivity changed by about that share in our tests. Uncorrected, its mean is 5.01. In our tests HSE06's electronic permittivity was 5% below the measured one in MnO, and 7 to 25% below PBEsol+U's in four oxides."]}}, "run_times": {"this_calculation": ["Our DFT code, r²SCAN finite-difference Γ-point phonons with their ground state (8 atoms, 5×5×5 k-mesh, spin-polarised): 97 s on 16 vCPUs (Intel Xeon).", "Our DFT code, r²SCAN single point with Berry-phase polarisation, 2 runs (8 atoms, 6×6×6 k-mesh, spin-polarised): 60 s to 1.8 min each on 4 vCPUs (AMD EPYC).", "Our DFT code, r²SCAN single point with Berry-phase polarisation, 3 runs (8 atoms, 6×6×6 k-mesh, spin-polarised): 31 to 58 s each on 16 vCPUs, summing to 2.4 min.", "Our DFT code, HSE06 single point (8 atoms, 32 k-points, spin-polarised): 1.7 min on 16 vCPUs (AMD EPYC).", "Our DFT code, HSE06 DFPT permittivity and Born charges with their ground state (8 atoms, 32 k-points, spin-polarised): 7.5 min on 16 vCPUs (AMD EPYC).", "Our DFT code, PBEsol+U single point, 3 runs (8 atoms, spin-polarised): from 10 s (75 k-points) to 43 s (245 k-points) on 4 vCPUs, summing to 70 s.", "Our DFT code, PBEsol+U single point with band energies, 4 runs (8 atoms, 245 k-points, spin-polarised): from 17 s (bands at 3 k-points) to 42 s (bands at 38 k-points) on 4 vCPUs, summing to 1.9 min.", "Our DFT code, PBEsol+U DFPT permittivity and Born charges with their ground state (8 atoms, 32 k-points, spin-polarised): 53 s on 4 vCPUs (AMD EPYC).", "Our DFT code, PBEsol+U DFPT permittivity and Born charges with their ground state (8 atoms, 5×5×5 k-mesh, 6×6×6 k-mesh for the field's response in a reduced basis, 8×8×8 k-mesh for the sum of the electric susceptibility, spin-polarised): 94 s on 16 vCPUs (AMD EPYC).", "Our DFT code, PBEsol+U relaxation (8 atoms, 75 k-points, spin-polarised, 5 steps): 46 s on 4 vCPUs (Intel Xeon).", "Our DFT code, PBEsol+U DFPT Γ-point phonons, permittivity and Born charges with their ground state (8 atoms, 75 k-points, 144-point k-mesh for the field's response in a reduced basis, 960-point k-mesh for the sum of the electric susceptibility, spin-polarised): 2.8 min on 16 vCPUs (Intel Xeon).", "Together these used 5.2 vCPU-hours."]}}